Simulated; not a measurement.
{"formula": "Zn2VWO6", "space_group": "P2_1/c", "property": "magnetic ordering temperature, exchange couplings and magnons", "method": {"name": "r²SCAN+U (U = 1 eV on V and 3 eV on W) fit to collinear orders' energies, with a classical Monte Carlo", "program": "The DFT code and UppASD 6.0.2", "known_error": "On oxides and fluorides with a U it was mostly too low, and came within a quarter of the measured ordering temperature for 7 of 9 in our first test but only 1 of 11 in a second, where it gave 0.1 to 2 times the measured one, and it was far too high for a ferromagnetic iodide."}, "notes": ["The couplings are from the energies of collinear orders, with the relaxed crystal held. 24 runs were made, in cells of up to 40 atoms. The k-meshes have 24 to 48 points.", "The magnons are from linear spin-wave theory without anisotropy.", "The Curie–Weiss temperature is much rougher than an ordering temperature, and can have the wrong sign where couplings compete.", "A coupling's neighbours are the number of such pairs that an atom of its first site has, on average.", "With a U the couplings and magnons may still be too strong. Classical spins order too low, which can hide that in the temperature.", "The values leave out spin–orbit coupling.", "The remaining notes are on the crystal's structure and ground state.", "The gap in r²SCAN+U may be too narrow, but a U on Mo or W can also open a gap in a crystal that is really a metal.", "The magnetic orders were compared without spin–orbit coupling, which is strong on W, and can change which is lowest.", "r²SCAN+U can choose the wrong magnetic order, or give one to a crystal that really has none."], "caution": "The crystal's structure or ground state is in some doubt; see the notes after the results.", "structure": {"cell": {"a": 5.198, "b": 5.182, "c": 9.258, "beta": 124.14}, "sites": [["Zn", "4e", 0.2594, 0.0274, 0.7469], ["V", "2a", 0, 0, 0], ["W", "2d", 0.5, 0, 0.5], ["O", "4e", 0.1049, 0.1783, 0.4342], ["O", "4e", 0.2738, 0.6853, 0.4353], ["O", "4e", 0.3669, 0.0848, 0.252]], "relaxed_in": "r²SCAN+U (U = 1 eV on V and 3 eV on W)", "starting_structure": "a calculated one from the Alexandria database"}, "values": {"neel_temperature_K": 116, "mean_field_temperature_K": 169, "curie_weiss_temperature_K": 51, "model_keeps_the_order": true, "magnon_bandwidth_meV": 117, "fastest_magnon_speed_km_per_s": 11, "mean_spins_with_what_they_induce_μB": {"V": 2.0, "W": 1.0}, "chief_couplings": [{"pair": "V–W", "distance_Å": 3.67, "neighbours": 2, "spins": "parallel", "J_meV": 11.7}, {"pair": "V–W", "distance_Å": 3.67, "neighbours": 2, "spins": "parallel", "J_meV": 3.6}, {"pair": "V–W", "distance_Å": 3.83, "neighbours": 2, "spins": "opposed", "J_meV": -6.9}, {"pair": "V–V", "distance_Å": 5.18, "neighbours": 2, "spins": "parallel", "J_meV": 0.46}, {"pair": "V–V", "distance_Å": 5.3, "neighbours": 4, "spins": "opposed", "J_meV": 0.34}, {"pair": "V–V", "distance_Å": 7.34, "neighbours": 2, "spins": "parallel", "J_meV": -1.0}, {"pair": "W–W", "distance_Å": 5.2, "neighbours": 2, "spins": "parallel", "J_meV": -0.49}, {"pair": "W–W", "distance_Å": 5.31, "neighbours": 4, "spins": "opposed", "J_meV": -0.7}, {"pair": "W–W", "distance_Å": 5.31, "neighbours": 4, "spins": "opposed", "J_meV": 0.23}]}, "ground_state": {"method": "r²SCAN+U", "program": "dft", "energy_above_hull_meV_per_atom": 90, "magnetic_order": "antiferromagnetic"}, "notes_on_the_results": {"notes": ["They are fitted to E = −Σ J e·e over pairs of unit vectors, so a positive J favours parallel spins. There are 15 couplings, out to 7.3 Å, which take in those of longer bonds. Of the couplings, 6 are too small to tell from none, and taken as none. The fit has no separate term for 4 bonds within that reach, the shortest at 6.44 Å, so their couplings are either missing or taken in by others. The fit misses the energies by 0.18 meV per spin, where those energies span 44 meV per spin.", "All of one atom's couplings add up to: V +41.9, W +45.3 meV. In such a sum each counts as positive where it favours this order. In the model, parallel spins lie 14 meV per spin above this order, with the structure held.", "In the model this order is stable against every small turn, so no spiral, canting or other order lies lower.", "With the same couplings, quantum spins that all had one S would have mean-field and Curie–Weiss temperatures (S + 1)/S times as large as these classical ones. But the model's moments differ in size, and if the real spins do too, no such factor holds.", "The remaining notes are on the crystal's structure and ground state.", "The lowest calculated mixture of competing phases rests on the fitted energy of W, with which that metal's compounds are usually off by 0.1 eV for each of its atoms, and seldom by over 0.3. Alloys and other metal-rich compounds of W are left out in r²SCAN+U, and one of them might lower the mixture."]}, "run_times": {"this_property": ["r²SCAN+U single point, 22 runs (spin-polarised): from 11 s (20 atoms, 48 k-points) to 47 s (40 atoms, 32 k-points) on 16 vCPUs (AMD EPYC), summing to 8.7 min.", "r²SCAN+U single point, 2 runs (20 atoms, 48 k-points, spin-polarised): 29 to 34 s each on 4 vCPUs (AMD EPYC).", "UppASD, classical Heisenberg Monte Carlo temperature scan with the model's ground state and spin waves (4 spins and 30 couplings per cell, supercells of some thousands of spins): 30 s on 16 vCPUs (AMD EPYC).", "Together these used 2.5 vCPU-hours."]}}